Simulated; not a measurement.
{"formula": "Fr2YAgI6", "space_group": "Fm-3m", "property": "relaxed structure and formation energy", "method": {"name": "r²SCAN+rVV10", "program": "our DFT code", "known_error": "On compounds with a large volume per atom in our tests, it missed measured formation enthalpies by 0.06 eV per atom and volumes by 1.7% on average."}, "notes": ["A learned potential took the relaxation's first steps, and DFT finished it. No distortion of lower symmetry was looked for, except any that an order of spins or orbitals brings, so the crystal may be unstable against one.", "The values with spin–orbit coupling rest on a further run, with no atom moved. All the others leave it out. In our tests on six compounds, our DFT code and VASP differed by 0.01 eV per atom on average in the coupling's effect on the formation energy.", "The hull is built from a list of measured and predicted phases of these elements, in the same method. Most of those were relaxed by a learned potential and then loosely by DFT, which in a few left the potential's cell as it was.", "Our list of phases has no other structure of this formula, so none was compared.", "Nearly all the compounds of Fr from which the hull is built are copies of like elements' compounds, so a missing competing phase is likelier than usual.", "Francium has no stable isotope, so this crystal is radioactive.", "r²SCAN+rVV10 puts Cu's and Ag's filled d levels too high, so such a compound's gap is typically 1 to 2 eV too narrow, and can close.", "With spin–orbit coupling a gap in r²SCAN+rVV10 is usually too narrow, so it needn't be nearer the real one than the gap without."], "values": {"formation_energy_eV_per_atom": -1.423, "energy_above_hull_meV_per_atom": 12, "band_gap_eV": 3.11, "gap_is_direct": false, "least_direct_gap_eV": 3.3, "density_g_per_cm3": 5.41, "volume_Å3_per_atom": 43.11, "magnetic_order": "none", "formation_energy_with_spin_orbit_eV_per_atom": -1.407, "band_gap_with_spin_orbit_eV": 2.88, "least_direct_gap_with_spin_orbit_eV": 3.08, "dimensions_of_bonding": 3, "is_polar": false, "nearest_neighbours_Å": {"Ag–I": 2.99, "Y–I": 3.0, "Fr–I": 4.24}, "neighbours": {"Fr": "12 I at 4.24 Å [FrI₁₂ cuboctahedron]", "Ag": "6 I at 2.99 Å [AgI₆ octahedron]", "Y": "6 I at 3.00 Å [YI₆ octahedron]", "I": "1 Ag at 2.99 Å, 1 Y at 3.00 Å and 4 Fr at 4.24 Å"}, "lowest_mixture_of_other_formulas": [{"formula": "Fr3Y2I9", "space_group": "R-3c", "share_of_atoms": 0.467, "formation_energy_eV_per_atom": -1.717, "structure_is_by_analogy": true}, {"formula": "Fr3YI6", "space_group": "P4_2/m", "share_of_atoms": 0.333, "formation_energy_eV_per_atom": -1.74, "structure_is_by_analogy": true}, {"formula": "AgI", "space_group": "P6_3mc", "share_of_atoms": 0.2, "formation_energy_eV_per_atom": -0.269, "structure_is_from": "the Materials Project"}], "energy_above_that_mixture_meV_per_atom": 12}, "structure": {"cell": {"a": 11.991}, "sites": [["Fr", "8c", 0.25, 0.25, 0.25], ["Ag", "4a", 0, 0, 0], ["Y", "4b", 0.5, 0.5, 0.5], ["I", "24e", 0.2496, 0, 0]], "relaxed_in": "r²SCAN+rVV10", "before_relaxation": {"source": "a guess, made by putting other elements into another crystal's structure, with its cell estimated from like compounds, by learned potentials and a fit to DFT's volumes", "space_group": "Fm-3m", "cell": {"a": 12.188}, "sites": [["Fr", "8c", 0.25, 0.25, 0.25], ["Ag", "4a", 0, 0, 0], ["Y", "4b", 0.5, 0.5, 0.5], ["I", "24e", 0.2502, 0, 0]]}}, "notes_on_the_results": {"notes": ["Through its 6 I, Ag shares corners with 6 Y. Through its 6 I, Y shares corners with 6 Ag. That count leaves out Fr.", "The formation energy is relative to bcc Fr (a calculated form, as the solid has never been made), fcc Ag, hcp Y (ferromagnetic in r²SCAN+rVV10, unlike the real metal; the moments lower that metal by about 40 meV per Y atom) and solid I₂.", "The relaxed crystal is itself among the listed phases, one built by analogy with a form of Cs₂AgYI₆.", "No moments survive from a start with parallel spins.", "The band gap is indirect, from L to X. The least direct gap lies at Γ."]}, "run_times": {"relaxation_and_ground_state": ["The learned potential PET-MAD, first guess at the structure, which DFT may not use (10 atoms): 10 s on 4 vCPUs (AMD EPYC).", "Our DFT code, r²SCAN+rVV10 single point, 2 runs (10 atoms): 24 s (16 k-points) and 74 s (3×3×3 k-mesh, spin-polarised) on 4 vCPUs (Intel Xeon).", "Our DFT code, r²SCAN+rVV10 relaxation (10 atoms, 3×3×3 k-mesh, 6 steps): 2.8 min on 4 vCPUs (Intel Xeon).", "Our DFT code, r²SCAN+rVV10 relaxation (10 atoms, 5×5×5 k-mesh, 2 steps): 10 s on 16 vCPUs (AMD EPYC).", "Our DFT code, r²SCAN+rVV10 single point with band energies, 3 runs (10 atoms, 3×3×3 k-mesh): from 41 s (bands at 21 k-points) to 52 s (bands at 17 k-points) on 4 vCPUs (Intel Xeon), summing to 2.3 min.", "Our DFT code, r²SCAN+rVV10+SOC single point with band energies, 2 runs (10 atoms, 16 k-points): 75 s (bands at 6 k-points) and 5.1 min (with a search for the band edges over many further k-points) on 16 vCPUs (Intel Xeon).", "Together these used 2.2 vCPU-hours."]}}